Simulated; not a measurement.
{"formula": "LiH2PO3", "space_group": "Pna2_1", "property": "refractive index and optical absorption", "method": {"name": "r²SCAN by independent particles, moved to HSE06's gap, without excitons, local fields, phonons or spin–orbit coupling", "program": "dft", "known_error": "In our tests on 54 crystals with direct gaps over 1.2 eV, it missed the refractive index measured below the gap by 3% on average, while Abbe numbers were about a quarter too high, and absorption near the edge was often only half the measured."}, "notes": ["The onsets share the error of HSE06's gap. In our tests on 19 crystals other than halides to which it gave over 6 eV, HSE06 missed the measured gap, mostly an edge of absorption, by 0.65 eV on average, and was usually too narrow.", "Coordinates of k are in the reciprocal axes of the conventional cell.", "The remaining notes are on the crystal's structure and ground state.", "The gap in r²SCAN is typically 20 to 30% too narrow, by our tests."], "structure": {"cell": {"a": 11.033, "b": 5.048, "c": 5.154}, "sites": [["Li", "4a", 0.0796, 0.0141, 0], ["H", "4a", 0.1282, 0.5762, 0.396], ["H", "4a", 0.1599, 0.5013, 0.8632], ["P", "4a", 0.1537, 0.32, 0.4836], ["O", "4a", 0.0693, 0.1218, 0.3614], ["O", "4a", 0.1229, 0.3337, 0.7852], ["O", "4a", 0.2124, 0.771, 0.9414]], "relaxed_in": "r²SCAN", "starting_structure": "a calculated one from the Materials Project"}, "values": {"refractive_index_at_long_wavelengths": 1.54, "electronic_permittivity": 2.36, "refractive_index_at_589_nm": 1.55, "refractive_index_at_589_nm_by_polarisation": {"along a": 1.55, "along b": 1.56, "along c": 1.53}, "birefringence_at_long_wavelengths": 0.025, "birefringence_at_589_nm": 0.026, "abbe_number": 75, "onset_of_direct_absorption_at_1_per_μm_eV": 8.95, "onset_above_band_gap_eV": 0.01, "onset_of_direct_absorption_at_10_per_μm_eV": 9.14, "direct_absorption_at_589_nm_per_μm": 0, "efficiency_of_an_ideal_solar_cell_0.5_μm_thick_by_direct_absorption_percent": 0.0}, "measured": ["Measured on LiH2PO3 (phase not stated): refractive index 1.56 (single crystal, at 1060 nm, middle principal value).", "Measured on LiH2PO3 (phase not stated): refractive index 1.553 (single crystal, at 435 nm, middle principal value).", "Measured on LiH2PO3 (phase not stated): refractive index 1.537 (single crystal, at 579 nm, least principal value).", "Measured on LiH2PO3 (phase not stated): refractive index 1.59 (single crystal, at 530 nm, greatest principal value).", "Measured on LiH2PO3 (phase not stated): refractive index 1.548 (single crystal, at 435 nm, least principal value).", "Measured on LiH2PO3 (phase not stated): refractive index 1.575 (single crystal, at 530 nm, middle principal value).", "Measured on LiH2PO3 (phase not stated): refractive index 1.535 (single crystal, at 644 nm, least principal value)."], "ground_state": {"method": "r²SCAN", "program": "dft", "energy_above_hull_meV_per_atom": 2, "magnetic_order": "none"}, "notes_on_the_results": {"notes": ["Every transition is moved up by 1.18 eV, which makes the least direct gap 8.95 eV, as in HSE06. That is also its band gap, to within 0.02 eV.", "The transition across r²SCAN's least direct gap, at the zone-boundary point k = (0.5, 0.5, 0.5), is weak: its Kane energy 2|p|²/m is 0.15 eV, as a mean over polarisations (0.00 along a, 0.02 along b and 0.42 along c). Several states lie at each end, and the Kane energy is summed over those at one end. The first transition at that point whose mean Kane energy is 1 eV or more lies 0.35 eV higher.", "The polarisations' onsets lie close together: their spread, from where one reaches 1 per μm to where all do, is 0.06 eV.", "Up to 16 eV, the mean ε₂, smoothed, has peaks of 2.6 at 9.8 eV, 2.8 at 11.2 eV, 2.6 at 12.1 eV and 2.5 at 13.1 eV."]}, "run_times": {"this_property": ["HSE06 single point with band energies (28 atoms, 18 k-points, bands at 7 k-points): 21 s on 16 vCPUs (AMD EPYC).", "r²SCAN single point with independent-particle optics, 2 runs (28 atoms, 64 k-points): 31 s (1 k-point for the optics, 58 empty bands) and 13 min (83 empty bands) on 4 vCPUs (AMD EPYC).", "Together these used 58 vCPU-minutes."]}}